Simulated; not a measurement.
{"formula": "Zn4B6O12Te", "space_group": "I-43m", "property": "electric field gradients and quadrupole couplings", "method": {"name": "r²SCAN", "program": "dft", "known_error": "In our tests on 74 crystals, 83 quadrupole couplings of various elements lay typically 10% from the measured ones, and within 25% four times in five, though small ones can be far off."}, "notes": ["The gradients are for atoms at rest. Vzz is the tensor's principal value of largest size. A coupling is the size of eQVzz/h, for the isotope's tabulated quadrupole moment Q (Stone, IAEA, INDC(NDS)-0833, 2021).", "Spin–orbit coupling is left out, which can move the gradients at and beside Te. In our tests it moved some heavy elements' by next to nothing, and Bi's in Bi₂Se₃ by over half.", "The remaining notes are on the crystal's structure and ground state.", "The gap in r²SCAN is typically 20 to 30% too narrow, by our tests.", "With spin–orbit coupling a gap in r²SCAN is usually too narrow, so it needn't be nearer the real one than the gap without."], "caution": "Some of these results are doubtful; see the notes after them.", "values": {"sites": {"Zn": {"Vzz_1e21_V_per_m2": -0.56, "asymmetry": 0.0, "isotope": "67Zn", "quadrupole_coupling_size_MHz": 1.65, "highest_NQR_line_MHz": 0.495}, "B": {"Vzz_1e21_V_per_m2": -0.138, "asymmetry": 0.0, "Vzz_axis": "along ⟨100⟩", "isotope": "11B", "quadrupole_coupling_size_MHz": 0.136, "highest_NQR_line_MHz": 0.068}, "O": {"Vzz_1e21_V_per_m2": -9.69, "asymmetry": 0.89, "isotope": "17O", "quadrupole_coupling_size_MHz": 6.0, "highest_NQR_line_MHz": 1.62}, "Te": {"Vzz_1e21_V_per_m2": 0.0}}}, "structure": {"cell": {"a": 7.751}, "sites": [["Zn", "8c", 0.1872, 0.1872, 0.1872], ["B", "12d", 0.25, 0.5, 0], ["O", "24g", 0.145, 0.145, 0.4334], ["Te", "2a", 0, 0, 0]], "relaxed_in": "r²SCAN", "starting_structure": "a guess, made by putting other elements into another crystal's structure, and relaxing or resizing it with learned potentials"}, "ground_state": {"method": "r²SCAN", "program": "dft", "energy_above_hull_meV_per_atom": 1, "magnetic_order": "none"}, "notes_on_the_results": {"notes": ["Among the atoms of B, Vzz lies along 3 different directions.", "By Löwdin's projections, B's p orbital along the axis of Vzz holds 0.58 electrons, and the two across it 0.59 each on average. These counts move charge from anions to cations, so they compare only between sites with like neighbours, and to about 0.03 electron. In our tests an imbalance of under 0.2 electron followed the gradient poorly.", "Where the asymmetry is near 1, Vzz's sign and axis say little."]}, "run_times": {"this_property": ["r²SCAN single point with electric field gradients (23 atoms, 6×6×6 k-mesh): 14 s on 4 vCPUs (AMD EPYC).", "r²SCAN single point (23 atoms, 6×6×6 k-mesh): 16 s on 4 vCPUs (AMD EPYC).", "Together these used 2.0 vCPU-minutes."]}}